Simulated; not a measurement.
{"material": "amorphous SiO₂/largely crystalline HfO₂ with an oxide layer of 50% Mg and 50% Sm", "family": "dipole layers between amorphous silica and largely crystalline hafnia", "design": {"dopant": "Mg", "codopant": "Sm", "share": 50}, "added_cations_1e14_per_cm2": {"Mg": 3.63, "Sm": 3.63}, "method": "Learned potentials made this structure. NEP89 quenched the two films, and PET-MAD relaxed them, and then, with every mass set to 25 u, melted the middle of the stack at 5000 K, held it at 3200 K for 4.5 ps, cooled it to 1400 K in 9 ps and then to 100 K, and relaxed it. r²SCAN in our DFT code at 500 eV (PAW, Γ point, dipole correction) then relaxed it for up to 12 steps, towards 0.12 eV/Å. Atoms tagged 0 stayed where the potentials put them, and those tagged 2 moved as one body. The undoped stacks' and crystalline oxides' values were calculated beforehand in our DFT code, with the same PAW files. A threshold shift is the vacuum step of a blank, which is the same stack with a layer of HfO₂, less this stack's. The learned potential is poor for open 4f shells, so it melted Y in place of Sm, and only the DFT relaxation tells the two apart. There Sm is trivalent, with its 4f electrons held in the core, so their levels are left out of the gap.", "check_against_measurements": "This method missed its check: for six elements, differences between mean shifts were 0.32 V off, where 0.25 was allowed and predicting no change gives 0.44. That supports a large change's direction, and not its size. The other quantities are unchecked. No measured shift was compared for Sm.", "limits": "There is no silicon channel, gate metal or fixed charge, and the layer was put at the interface by hand. The potentials have no explicit long-range electrostatics. PET-MAD's energies favour large dipoles more than r²SCAN's do, so it probably exaggerates differences between layers. The slab's free faces can set its gap. The melt's height is fixed by an assumed volume for each oxide, which the added thickness mostly repeats.", "note": "This is one small glass. Its step scatters from glass to glass by 0.6 to 1.2 V, depending on the layer, so only the mean of many is a prediction. A state's shares are as our DFT code divides it among the atoms, and another division would give other shares.", "caution": "Some of these results are doubtful; see the notes after them.", "zero_of_the_shifts": "The blank only adds HfO₂ to HfO₂, which should shift nothing, yet its vacuum step lies 0.26 ± 0.05 V from that of the stack with no layer, for an unknown cause. So the zero of these shifts is unsure by about that much, and those from the blank were mostly more negative than the measured ones.", "threshold_shift_of_all_cells_V": {"mean": -0.436, "standard_error": 0.072, "cells": 128, "mean_from_the_stack_with_no_layer": -0.172}, "r2SCAN": {"vacuum_step_hafnia_less_silica_eV": -1.786, "slab_gap_eV": 3.685, "highest_filled_state_shares": {"O": 0.94, "Si": 0.03, "Hf": 0.0, "Mg": 0.01, "Sm": 0.01}, "lowest_empty_state_shares": {"O": 0.39, "Si": 0.0, "Hf": 0.61, "Mg": 0.0, "Sm": 0.0}, "threshold_shift_V": 0.836, "largest_force_left_eV_per_angstrom": 0.107, "dopants": {"Mg": {"effective_coordination_number": 4.19, "oxygen_bond_angstrom": 2.03, "share_of_its_oxygens_on_Si": 0.5, "share_of_its_oxygens_on_Hf": 0.57}, "Sm": {"effective_coordination_number": 5.3, "oxygen_bond_angstrom": 2.322, "share_of_its_oxygens_on_Si": 0.62, "share_of_its_oxygens_on_Hf": 0.38}}, "Si_O_Si_bridges": 41, "oxygens_on_one_Si": 14, "O_O_bonds": 0}, "structure_from_the_learned_potentials": {"cell_angstrom": [10.5, 10.5, 29.0], "elements": "O O O O Si O O Si O O O Si O O Si O O Si O O O O O O O O O O Si O Si O Si O O Si O Si O O O O Si O Si O O Si O O Si Si Si O O Si O O O O O Si Si O Si Si O Si Si Si O O O O O O O O O O Hf Hf Hf Hf Hf O Hf O O Hf Hf O O O O O O O O Hf O O O Hf Hf O Hf O O Hf Hf O Hf O O Hf O O O O O O Hf O O Hf Hf Hf O O Hf Hf Hf O Hf O O O O O O O O O O O O Mg Sm Mg Mg O O Sm O Sm Mg O Sm O O O", "tags": "010000101011000010001100101101100111011101101010101010001111111000110110212121212221211122121222221122121221111222212111122112112111222211111221111111111111111111", "positions_angstrom": [[1.927, 1.31, 7.812], [6.389, 7.861, 11.702], [3.949, 4.829, 6.04], [0.362, 1.265, 5.691], [1.901, 1.433, 6.179], [4.692, 8.739, 5.556], [4.078, 4.003, 13.176], [2.369, 4.428, 6.17], [0.372, 10.173, 12.287], [0.579, 6.617, 7.614], [7.822, 4.211, 13.428], [3.67, 5.438, 13.909], [9.398, 4.539, 7.391], [5.057, 4.369, 8.241], [8.849, 8.543, 6.236], [2.846, 0.21, 5.664], [7.801, 9.521, 10.215], [0.757, 1.27, 8.928], [10.086, 7.746, 5.515], [2.122, 8.178, 6.035], [7.712, 9.595, 13.107], [9.485, 2.17, 14.066], [7.41, 8.107, 5.603], [7.438, 3.297, 8.617], [5.661, 2.604, 10.314], [5.612, 6.641, 6.85], [5.103, 7.808, 9.566], [2.058, 8.458, 11.283], [5.364, 5.053, 6.81], [10.094, 3.856, 12.067], [3.039, 3.025, 12.395], [6.166, 9.104, 7.674], [8.04, 3.655, 7.14], [2.165, 3.884, 11.332], [0.223, 4.998, 9.744], [8.681, 8.317, 9.432], [9.86, 1.13, 8.123], [7.647, 8.042, 15.968], [2.088, 2.352, 13.501], [0.551, 2.457, 9.967], [2.357, 2.89, 5.617], [5.934, 0.171, 11.83], [6.276, 6.924, 10.335], [6.804, 4.389, 6.329], [0.605, 3.824, 10.829], [1.598, 4.3, 7.626], [3.752, 8.926, 13.274], [5.981, 8.136, 6.367], [3.752, 1.653, 11.698], [1.528, 5.65, 5.416], [5.076, 1.169, 10.825], [9.491, 1.085, 6.536], [6.102, 3.903, 9.422], [8.904, 10.156, 6.084], [3.611, 9.394, 7.862], [0.962, 7.053, 6.097], [2.445, 5.322, 14.955], [10.079, 8.383, 10.253], [7.768, 7.001, 9.685], [1.094, 10.428, 9.769], [6.084, 5.285, 10.365], [7.036, 9.395, 11.67], [2.599, 7.873, 12.734], [8.875, 8.168, 7.81], [4.966, 9.235, 8.753], [0.256, 5.11, 8.129], [3.244, 6.398, 12.642], [9.319, 3.753, 13.546], [3.306, 9.262, 6.263], [0.73, 9.352, 10.923], [4.901, 0.132, 9.589], [8.444, 2.309, 6.316], [2.537, 6.535, 23.522], [2.501, 0.136, 19.904], [2.533, 1.286, 23.525], [4.434, 0.786, 14.717], [6.035, 8.975, 23.581], [5.85, 3.551, 16.078], [4.282, 1.325, 21.571], [9.51, 7.907, 19.552], [9.536, 5.164, 22.051], [4.285, 2.579, 23.155], [0.786, 7.827, 23.153], [9.458, 3.968, 18.418], [7.784, 7.828, 23.152], [2.462, 7.877, 19.372], [0.762, 6.704, 19.346], [9.569, 0.077, 19.862], [7.784, 1.328, 21.57], [0.786, 2.577, 23.154], [0.723, 1.383, 19.328], [2.536, 8.976, 23.584], [7.823, 6.612, 15.338], [0.787, 4.049, 21.765], [0.781, 1.327, 21.569], [2.536, 3.727, 23.582], [9.534, 6.532, 23.523], [7.782, 6.578, 21.568], [0.861, 5.128, 17.922], [2.504, 9.117, 17.744], [6.034, 6.534, 23.523], [9.536, 3.723, 23.576], [6.154, 7.932, 19.788], [2.538, 10.414, 22.056], [9.528, 9.271, 18.002], [6.035, 1.286, 23.525], [6.035, 5.164, 22.052], [7.565, 2.918, 18.366], [9.584, 5.38, 19.914], [7.771, 6.776, 19.436], [4.073, 1.331, 19.471], [7.785, 9.301, 21.765], [6.035, 10.414, 22.055], [9.536, 8.972, 23.576], [6.036, 3.726, 23.58], [7.898, 1.297, 19.478], [4.283, 6.576, 21.566], [9.59, 2.612, 19.868], [6.043, 5.366, 19.831], [4.701, 2.972, 18.435], [2.364, 2.653, 19.384], [4.285, 4.049, 21.765], [4.285, 7.826, 23.153], [3.991, 0.487, 17.604], [7.93, 5.356, 17.909], [7.786, 2.579, 23.153], [4.487, 2.014, 16.238], [6.144, 4.334, 17.909], [4.285, 9.299, 21.766], [2.613, 5.414, 19.884], [2.735, 4.223, 18.186], [4.39, 6.919, 19.448], [9.537, 10.414, 22.053], [0.789, 9.3, 21.766], [2.536, 5.164, 22.052], [7.785, 4.051, 21.764], [5.962, 0.446, 19.823], [10.251, 4.536, 14.688], [4.347, 5.592, 17.797], [0.546, 7.802, 17.56], [6.173, 8.723, 15.644], [9.536, 1.282, 23.526], [0.784, 6.575, 21.568], [0.783, 10.371, 17.926], [7.849, 0.018, 17.97], [0.932, 0.46, 15.09], [7.681, 7.98, 17.665], [5.481, 9.712, 14.024], [0.894, 6.698, 15.442], [6.733, 5.173, 14.605], [4.554, 7.426, 16.088], [2.689, 8.085, 16.115], [0.148, 2.55, 17.579], [2.399, 0.173, 13.633], [8.995, 9.034, 15.835], [0.84, 2.676, 15.378], [6.179, 9.355, 18.307], [4.495, 8.353, 17.953], [9.561, 10.473, 14.045], [1.312, 7.92, 13.731], [2.829, 3.016, 16.472], [4.961, 6.041, 14.685]]}, "structure_after_r2SCAN": {"cell_angstrom": [10.5, 10.5, 29.0], "elements": "O O O O Si O O Si O O O Si O O Si O O Si O O O O O O O O O O Si O Si O Si O O Si O Si O O O O Si O Si O O Si O O Si Si Si O O Si O O O O O Si Si O Si Si O Si Si Si O O O O O O O O O O Hf Hf Hf Hf Hf O Hf O O Hf Hf O O O O O O O O Hf O O O Hf Hf O Hf O O Hf Hf O Hf O O Hf O O O O O O Hf O O Hf Hf Hf O O Hf Hf Hf O Hf O O O O O O O O O O O O Mg Sm Mg Mg O O Sm O Sm Mg O Sm O O O", "tags": "010000101011000010001100101101100111011101101010101010001111111000110110212121212221211122121222221122121221111222212111122112112111222211111221111111111111111111", "positions_angstrom": [[1.927, 1.31, 7.812], [6.447, 7.848, 11.662], [3.949, 4.829, 6.04], [0.362, 1.265, 5.691], [1.901, 1.433, 6.179], [4.692, 8.739, 5.556], [4.173, 3.847, 12.939], [2.369, 4.428, 6.17], [0.357, 10.021, 12.181], [0.579, 6.617, 7.614], [7.798, 4.081, 13.151], [3.674, 5.252, 13.657], [9.398, 4.539, 7.391], [5.057, 4.369, 8.241], [8.849, 8.543, 6.236], [2.846, 0.21, 5.664], [7.965, 9.478, 10.239], [0.757, 1.27, 8.928], [10.086, 7.746, 5.515], [2.122, 8.178, 6.035], [7.646, 9.534, 13.118], [9.518, 2.159, 13.936], [7.41, 8.107, 5.603], [7.438, 3.297, 8.617], [5.697, 2.631, 10.306], [5.612, 6.641, 6.85], [5.116, 7.819, 9.574], [2.233, 8.504, 11.156], [5.364, 5.053, 6.81], [10.243, 3.908, 12.063], [3.099, 2.914, 12.155], [6.166, 9.104, 7.674], [8.04, 3.655, 7.14], [2.264, 3.846, 11.126], [0.23, 5.008, 9.735], [8.76, 8.25, 9.424], [9.86, 1.13, 8.123], [7.762, 7.756, 15.777], [2.114, 2.235, 13.21], [0.514, 2.434, 9.976], [2.357, 2.89, 5.617], [6.05, 0.177, 11.695], [6.303, 6.918, 10.307], [6.804, 4.389, 6.329], [0.666, 3.827, 10.772], [1.598, 4.3, 7.626], [3.976, 8.704, 13.143], [5.981, 8.136, 6.367], [3.782, 1.534, 11.51], [1.528, 5.65, 5.416], [5.172, 1.161, 10.726], [9.491, 1.085, 6.536], [6.116, 3.92, 9.411], [8.904, 10.156, 6.084], [3.611, 9.394, 7.862], [0.962, 7.053, 6.097], [2.363, 5.023, 14.58], [10.203, 8.23, 10.17], [7.797, 6.969, 9.662], [1.098, 10.401, 9.717], [6.093, 5.293, 10.35], [7.096, 9.373, 11.622], [2.787, 7.753, 12.537], [8.875, 8.168, 7.81], [4.966, 9.235, 8.753], [0.256, 5.11, 8.129], [3.331, 6.246, 12.386], [9.3, 3.722, 13.419], [3.306, 9.262, 6.263], [0.803, 9.261, 10.818], [4.978, 0.168, 9.481], [8.444, 2.309, 6.316], [2.705, 6.146, 23.254], [2.674, -0.241, 19.631], [2.701, 0.897, 23.257], [4.589, 0.609, 14.496], [6.203, 8.586, 23.313], [6.012, 3.314, 15.817], [4.45, 0.936, 21.303], [9.668, 7.542, 19.351], [9.704, 4.775, 21.783], [4.453, 2.189, 22.887], [0.954, 7.438, 22.885], [9.602, 3.614, 18.18], [7.952, 7.439, 22.884], [2.621, 7.516, 19.147], [0.93, 6.348, 19.106], [9.718, -0.287, 19.601], [7.952, 0.939, 21.302], [0.953, 2.188, 22.886], [0.891, 1.055, 19.067], [2.704, 8.587, 23.316], [7.714, 6.336, 15.123], [0.955, 3.66, 21.497], [0.949, 0.938, 21.301], [2.703, 3.338, 23.314], [9.702, 6.143, 23.255], [7.95, 6.188, 21.3], [1.053, 4.814, 17.659], [2.655, 8.835, 17.558], [6.201, 6.145, 23.255], [9.703, 3.334, 23.308], [6.309, 7.574, 19.531], [2.705, 10.025, 21.788], [9.695, 8.916, 17.815], [6.203, 0.896, 23.257], [6.203, 4.775, 21.784], [7.73, 2.579, 18.101], [9.76, 5.004, 19.658], [7.928, 6.426, 19.199], [4.244, 0.969, 19.207], [7.953, 8.912, 21.497], [6.203, 10.025, 21.787], [9.704, 8.583, 23.308], [6.204, 3.337, 23.312], [8.052, 0.942, 19.199], [4.451, 6.186, 21.298], [9.736, 2.242, 19.614], [6.219, 5.0, 19.59], [4.929, 2.595, 18.189], [2.565, 2.286, 19.147], [4.453, 3.66, 21.498], [4.453, 7.437, 22.885], [4.101, 0.17, 17.339], [8.095, 5.031, 17.665], [7.953, 2.189, 22.886], [4.673, 1.762, 16.036], [6.315, 4.021, 17.678], [4.453, 8.91, 21.498], [2.759, 5.057, 19.658], [2.887, 3.892, 17.976], [4.538, 6.581, 19.2], [9.705, 10.025, 21.785], [0.957, 8.911, 21.498], [2.703, 4.774, 21.785], [7.952, 3.661, 21.496], [6.136, 0.068, 19.538], [10.115, 4.546, 14.617], [4.491, 5.232, 17.6], [0.706, 7.501, 17.377], [6.329, 8.572, 15.573], [9.703, 0.893, 23.258], [0.952, 6.186, 21.3], [0.921, 10.056, 17.683], [8.041, -0.287, 17.662], [1.061, 0.415, 14.939], [7.865, 7.658, 17.462], [5.658, 9.531, 13.915], [0.836, 6.576, 15.178], [6.654, 4.878, 14.399], [4.668, 7.279, 15.815], [2.81, 7.908, 15.878], [0.39, 2.27, 17.385], [2.495, -0.001, 13.399], [9.196, 8.612, 15.609], [1.016, 2.746, 15.121], [6.337, 9.011, 18.004], [4.629, 8.033, 17.731], [9.604, 10.424, 13.991], [1.481, 7.834, 13.497], [3.066, 2.812, 16.225], [4.914, 5.83, 14.513]]}, "notes_on_the_results": {"known_limit": "Where our DFT code holds a lanthanide's 4f shell in the core, it uses pslibrary's PAW files with an added f projector. That projector was set by agreement with VASP, so a repeat in VASP isn't wholly independent. "}, "run_times": ["melt and quench of 2 cells with the learned potential PET-MAD, 64 runs (162 atoms): 2,073 to 5,385 s each on 4 vCPUs (AMD EPYC, Intel Xeon).", "r²SCAN relaxation in our DFT code, 128 runs (162 atoms): 126 to 837 s each on 16 vCPUs (AMD EPYC, Intel Xeon).", "HSE06 single point in our DFT code, 4 runs (162 atoms): 454 to 574 s each on 16 vCPUs (AMD EPYC)."]}